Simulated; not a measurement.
{"material": "monolayer PbI₂ on Au(110)", "family": "contacts to monolayer semiconductors", "design": {"channel": "PbI2", "contact": "Au", "face": "(110)"}, "system": "monolayer PbI₂ on Au(110)", "channel": "PbI₂", "contact": "Au", "contact_structure": "fcc", "contact_face": "(110)", "method": "One unstrained sheet on a slab of the contact, relaxed in r²SCAN+rVV10 by our DFT code, with 0.1 eV of Gaussian smearing, from a structure that the learned potential PET-MAD had chosen and relaxed. The Fermi level and the electrostatic potential are from r²SCAN+rVV10 single points in our DFT code. The work of separation is from r²SCAN+rVV10 single points on the whole and its two parts, in our DFT code. The free sheet's HSE06 band edges, from our DFT code, with spin–orbit shifts from HSE06 runs with and without the coupling in our DFT code, are placed by the electrostatic potential at the sheet's innermost atoms. The values are the cells' weighted mean. The check against measurements used spin–orbit shifts from r²SCAN+rVV10 in VASP, and wasn't repeated with the shifts that are used here.", "check_against_measurements": {"summary": "Against published spectra of 18 monolayers on clean conductors (such as those of Bruix et al.), hole barriers were 0.20 eV off (root mean square, and 0.64 at worst), and the change from one channel to another 0.13 eV off, while three monolayer transistors' electron barriers (Xing et al. and Liu et al.) were 0.16 to 0.63 eV under the calculated ones. The change from one contact to another is much less sure: in those spectra it was 0.23 eV off, no better than predicting no change (0.20), and in devices, mostly of thicker flakes that were calculated as one sheet, it was 0.34 eV off against 0.42, a gain that rests on one laboratory's series, with only 5 of 14 large calculated changes measured at half their size or more. One more measured contact gave no result, as its relaxation didn't settle. A later comparison, with one spectrum each of MoSSe, WSSe, PtTe₂, phosphorene, arsenene and PbI₂ (such as that of Sakano et al.), was worse: their hole barriers were 0.38 eV off (0.73 for phosphorene), and a change of channel 0.41 eV, against 0.73 for predicting none. Beyond those, only the dichalcogenides of Mo and W, PtSe₂, InSe and GaSe were compared. The other properties, the metallic compounds and most of the other contacts weren't.", "properties": {"electron barrier": {"bar": "missed, with an error of 0.23 eV in a change of contact in spectra, against 0.20 for predicting no change, though it met the bar in devices and, over all the spectra, for a change of channel", "least_change_taken_as_resolved": "0.45 eV"}, "hole barrier": {"bar": "missed, with an error of 0.23 eV in a change of contact in spectra, against 0.20 for predicting no change, though it met the bar in devices and, over all the spectra, for a change of channel", "least_change_taken_as_resolved": "0.45 eV"}}, "failed": {"a barrier's change between two contacts, against spectra": "an error in a change of 0.23 eV, against a bar of 0.40 and 0.20 for predicting no change, though it beat that against devices"}}, "limits": "This is an ideal, clean and static contact to an undoped sheet, unlike a metal that is evaporated straight onto one. The free sheet's edges are moved rigidly, which leaves out the contact's screening of the gap and the mixing of their states. Barriers read from transistors can be far lower. Only pure Fe, Co and Ni have spin, and no charge density wave is looked for, though a contact's free top layer can relax into one. The sheet can shift one thin slab's work function by up to about 0.3 eV.", "definitions": "The electron barrier is the sheet's conduction edge less the Fermi level, and the hole barrier the Fermi level less its valence edge. The spacing is between the two facing planes of atoms. The work of separation parts the two without letting either relax.", "free_sheet": {"structure": "1T", "lattice_A": [4.556, 4.556], "ionisation_energy_eV": 6.732, "electron_affinity_eV": 4.278}, "values": {"electron_barrier_eV": 0.086, "hole_barrier_eV": 2.368, "work_function_of_slab_underside_eV": 5.048, "vacuum_level_change_on_adding_sheet_eV": -0.716, "rigid_work_of_separation_J_per_m2": 0.46, "spacing_between_outer_planes_A": 2.682}, "cells": [{"contact_thickness": "6 planes", "contact_strains": [-0.0178, -0.0377], "area_A2": 89.87, "weight": 0.5, "values": {"electron_barrier_eV": 0.144, "hole_barrier_eV": 2.31, "work_function_of_slab_underside_eV": 5.084, "vacuum_level_change_on_adding_sheet_eV": -0.702, "rigid_work_of_separation_J_per_m2": 0.446, "spacing_between_outer_planes_A": 2.691}, "largest_force_eV_per_A": 0.01, "structure_from_learned_potential": {"cell_A": [[0.0, 7.891, 0.0], [-11.389, -3.945, 0.0], [0.0, 0.0, 28.133]], "symbols": ["I", "Pb", "I", "I", "Pb", "I", "I", "Pb", "I", "I", "Pb", "I", "I", "Pb", "I", "Au", "Au", "Au", "Au", "Au", "Au", "Au", "Au", "Au", "Au", "Au", "Au", "Au", "Au", "Au", "Au", "Au", "Au", "Au", "Au", "Au", "Au", "Au", "Au", "Au", "Au", "Au", "Au", "Au", "Au", "Au", "Au", "Au", "Au", "Au", "Au", "Au", "Au", "Au", "Au", "Au", "Au", "Au", "Au", "Au", "Au", "Au", "Au"], "positions_A": [[-13.525, 4.016, 21.123], [-13.559, 6.643, 19.223], [-11.271, 5.333, 17.302], [-9.009, 4.014, 21.118], [-8.99, 6.645, 19.221], [-6.68, 5.311, 17.317], [-11.268, 7.955, 21.106], [-11.276, 10.587, 19.227], [-8.961, 9.278, 17.311], [-4.422, 4.001, 21.131], [-4.444, 6.651, 19.26], [-2.195, 5.326, 17.315], [-6.732, 7.955, 21.133], [-6.713, 10.595, 19.251], [-4.458, 9.242, 17.315], [0.001, 3.917, 14.641], [-0.004, -0.056, 14.644], [-2.856, 3.893, 14.654], [-2.84, -0.031, 14.626], [-5.691, 3.9, 14.645], [-5.705, -0.038, 14.638], [-8.552, 3.917, 14.622], [-8.539, -0.055, 14.651], [-9.971, 1.95, 13.207], [-9.968, -1.988, 13.205], [-1.425, 5.896, 13.21], [-1.426, 1.956, 13.21], [-4.273, 5.892, 13.216], [-4.273, 1.961, 13.211], [-7.12, -1.986, 13.209], [-7.12, 1.949, 13.211], [-8.542, 3.945, 11.59], [-8.542, 0.0, 11.59], [-11.389, -3.945, 11.59], [-11.389, 0.0, 11.59], [-2.847, 0.0, 11.59], [-2.847, 3.945, 11.59], [-5.695, 0.0, 11.59], [-5.695, 3.945, 11.59], [-7.118, -1.973, 10.046], [-7.118, 1.973, 10.046], [-9.966, -1.973, 10.046], [-9.966, 1.973, 10.046], [-1.424, 1.973, 10.046], [-1.424, 5.918, 10.046], [-4.271, 1.973, 10.046], [-4.271, 5.918, 10.046], [-5.695, 0.0, 8.416], [-5.695, 3.945, 8.416], [-8.542, 0.0, 8.416], [-8.542, 3.945, 8.416], [0.0, 3.945, 8.416], [0.0, 0.0, 8.416], [-2.847, 3.945, 8.416], [-2.847, 0.0, 8.416], [-4.271, 1.973, 7.0], [-4.271, 5.918, 7.0], [-7.118, 1.973, 7.0], [-7.118, -1.973, 7.0], [-9.966, 1.973, 7.0], [-9.966, -1.973, 7.0], [-1.424, 5.918, 7.0], [-1.424, 1.973, 7.0]]}, "structure_after_dft": {"cell_A": [[0.0, 7.891, 0.0], [-11.389, -3.945, 0.0], [0.0, 0.0, 28.133]], "symbols": ["I", "Pb", "I", "I", "Pb", "I", "I", "Pb", "I", "I", "Pb", "I", "I", "Pb", "I", "Au", "Au", "Au", "Au", "Au", "Au", "Au", "Au", "Au", "Au", "Au", "Au", "Au", "Au", "Au", "Au", "Au", "Au", "Au", "Au", "Au", "Au", "Au", "Au", "Au", "Au", "Au", "Au", "Au", "Au", "Au", "Au", "Au", "Au", "Au", "Au", "Au", "Au", "Au", "Au", "Au", "Au", "Au", "Au", "Au", "Au", "Au", "Au"], "positions_A": [[-13.508, 4.062, 21.07], [-13.565, 6.686, 19.182], [-11.283, 5.418, 17.245], [-9.026, 4.071, 21.049], [-8.978, 6.694, 19.161], [-6.67, 5.354, 17.295], [-11.262, 8.026, 21.028], [-11.274, 10.645, 19.137], [-8.942, 9.345, 17.259], [-4.42, 4.04, 21.117], [-4.443, 6.672, 19.232], [-2.217, 5.382, 17.271], [-6.745, 7.991, 21.104], [-6.701, 10.621, 19.22], [-4.46, 9.289, 17.302], [0.003, 3.928, 14.565], [-0.002, -0.07, 14.596], [-2.851, 3.889, 14.596], [-2.842, -0.023, 14.572], [-5.692, 3.903, 14.589], [-5.697, -0.034, 14.582], [-8.545, 3.925, 14.568], [-8.539, -0.063, 14.597], [-9.96, 1.951, 13.161], [-9.97, -1.996, 13.165], [-1.429, 5.897, 13.161], [-1.419, 1.95, 13.168], [-4.27, 5.892, 13.175], [-4.272, 1.958, 13.16], [-7.114, -1.989, 13.16], [-7.12, 1.946, 13.173], [-8.542, 3.945, 11.569], [-8.542, 0.0, 11.569], [-11.389, -3.945, 11.569], [-11.389, 0.0, 11.569], [-2.847, 0.0, 11.569], [-2.847, 3.945, 11.569], [-5.695, 0.0, 11.569], [-5.695, 3.945, 11.569], [-7.118, -1.973, 10.087], [-7.118, 1.973, 10.087], [-9.966, -1.973, 10.087], [-9.966, 1.973, 10.087], [-1.424, 1.973, 10.087], [-1.424, 5.918, 10.087], [-4.271, 1.973, 10.087], [-4.271, 5.918, 10.087], [-5.695, 0.0, 8.475], [-5.695, 3.945, 8.475], [-8.542, 0.0, 8.475], [-8.542, 3.945, 8.475], [0.0, 3.945, 8.475], [0.0, 0.0, 8.475], [-2.847, 3.945, 8.475], [-2.847, 0.0, 8.475], [-4.271, 1.973, 7.088], [-4.271, 5.918, 7.088], [-7.118, 1.973, 7.088], [-7.118, -1.973, 7.088], [-9.966, 1.973, 7.088], [-9.966, -1.973, 7.088], [-1.424, 5.918, 7.088], [-1.424, 1.973, 7.088]]}}, {"contact_thickness": "7 planes", "contact_strains": [-0.0178, -0.0377], "area_A2": 89.87, "weight": 0.5, "values": {"electron_barrier_eV": 0.028, "hole_barrier_eV": 2.426, "work_function_of_slab_underside_eV": 5.012, "vacuum_level_change_on_adding_sheet_eV": -0.731, "rigid_work_of_separation_J_per_m2": 0.475, "spacing_between_outer_planes_A": 2.672}, "largest_force_eV_per_A": 0.005, "structure_from_learned_potential": {"cell_A": [[0.0, 7.891, 0.0], [-11.389, -3.945, 0.0], [0.0, 0.0, 29.701]], "symbols": ["I", "Pb", "I", "I", "Pb", "I", "I", "Pb", "I", "I", "Pb", "I", "I", "Pb", "I", "Au", "Au", "Au", "Au", "Au", "Au", "Au", "Au", "Au", "Au", "Au", "Au", "Au", "Au", "Au", "Au", "Au", "Au", "Au", "Au", "Au", "Au", "Au", "Au", "Au", "Au", "Au", "Au", "Au", "Au", "Au", "Au", "Au", "Au", "Au", "Au", "Au", "Au", "Au", "Au", "Au", "Au", "Au", "Au", "Au", "Au", "Au", "Au", "Au", "Au", "Au", "Au", "Au", "Au", "Au", "Au"], "positions_A": [[-19.412, 3.991, 22.694], [-19.434, 6.619, 20.791], [-17.148, 5.299, 18.874], [-14.891, 3.993, 22.698], [-14.874, 6.622, 20.796], [-12.577, 5.28, 18.888], [-17.152, 7.93, 22.684], [-17.153, 10.562, 20.802], [-14.844, 9.251, 18.887], [-10.294, 3.983, 22.701], [-10.319, 6.626, 20.82], [-8.059, 5.302, 18.879], [-12.608, 7.922, 22.697], [-12.595, 10.575, 20.831], [-10.343, 9.229, 18.884], [-0.01, 3.901, 16.213], [0.006, -0.039, 16.207], [-2.842, 3.89, 16.222], [-2.857, -0.031, 16.191], [-5.699, 3.916, 16.201], [-5.696, -0.06, 16.213], [-8.553, 3.888, 16.22], [-8.539, -0.028, 16.189], [-9.97, 1.959, 14.773], [-9.969, -1.998, 14.776], [-1.426, 5.891, 14.778], [-1.426, 1.961, 14.775], [-4.274, 5.895, 14.776], [-4.274, 1.954, 14.773], [-7.12, -1.996, 14.774], [-7.122, 1.954, 14.772], [-8.542, 3.945, 13.164], [-8.542, 0.0, 13.164], [-11.389, -3.945, 13.164], [-11.389, 0.0, 13.164], [-2.847, 0.0, 13.164], [-2.847, 3.945, 13.164], [-5.695, 0.0, 13.164], [-5.695, 3.945, 13.164], [-7.118, -1.973, 11.601], [-7.118, 1.973, 11.601], [-9.966, -1.973, 11.601], [-9.966, 1.973, 11.601], [-1.424, 1.973, 11.601], [-1.424, 5.918, 11.601], [-4.271, 1.973, 11.601], [-4.271, 5.918, 11.601], [-5.695, 0.0, 10.043], [-5.695, 3.945, 10.043], [-8.542, 0.0, 10.043], [-8.542, 3.945, 10.043], [0.0, 3.945, 10.043], [0.0, 0.0, 10.043], [-2.847, 3.945, 10.043], [-2.847, 0.0, 10.043], [-4.271, 1.973, 8.418], [-4.271, 5.918, 8.418], [-7.118, 1.973, 8.418], [-7.118, -1.973, 8.418], [-9.966, 1.973, 8.418], [-9.966, -1.973, 8.418], [-1.424, 5.918, 8.418], [-1.424, 1.973, 8.418], [-2.847, 3.945, 7.0], [-2.847, 0.0, 7.0], [-5.695, 3.945, 7.0], [-5.695, 0.0, 7.0], [-8.542, 3.945, 7.0], [-8.542, 0.0, 7.0], [-11.389, -3.945, 7.0], [-11.389, 0.0, 7.0]]}, "structure_after_dft": {"cell_A": [[0.0, 7.891, 0.0], [-11.389, -3.945, 0.0], [0.0, 0.0, 29.701]], "symbols": ["I", "Pb", "I", "I", "Pb", "I", "I", "Pb", "I", "I", "Pb", "I", "I", "Pb", "I", "Au", "Au", "Au", "Au", "Au", "Au", "Au", "Au", "Au", "Au", "Au", "Au", "Au", "Au", "Au", "Au", "Au", "Au", "Au", "Au", "Au", "Au", "Au", "Au", "Au", "Au", "Au", "Au", "Au", "Au", "Au", "Au", "Au", "Au", "Au", "Au", "Au", "Au", "Au", "Au", "Au", "Au", "Au", "Au", "Au", "Au", "Au", "Au", "Au", "Au", "Au", "Au", "Au", "Au", "Au", "Au"], "positions_A": [[-19.394, 4.009, 22.587], [-19.444, 6.631, 20.697], [-17.142, 5.356, 18.779], [-14.906, 4.004, 22.599], [-14.854, 6.627, 20.708], [-12.568, 5.279, 18.819], [-17.153, 7.965, 22.564], [-17.147, 10.584, 20.671], [-14.816, 9.266, 18.796], [-10.29, 3.987, 22.639], [-10.329, 6.613, 20.746], [-8.087, 5.331, 18.79], [-12.609, 7.928, 22.646], [-12.584, 10.557, 20.755], [-10.354, 9.231, 18.816], [-0.004, 3.923, 16.132], [0.005, -0.018, 16.13], [-2.842, 3.905, 16.143], [-2.852, -0.008, 16.114], [-5.695, 3.943, 16.107], [-5.693, -0.054, 16.143], [-8.546, 3.901, 16.142], [-8.536, -0.006, 16.11], [-9.967, 1.97, 14.692], [-9.965, -1.986, 14.71], [-1.424, 5.905, 14.711], [-1.422, 1.972, 14.693], [-4.267, 5.91, 14.694], [-4.273, 1.962, 14.703], [-7.122, -1.982, 14.694], [-7.115, 1.962, 14.7], [-8.542, 3.945, 13.143], [-8.542, 0.0, 13.143], [-11.389, -3.945, 13.143], [-11.389, 0.0, 13.143], [-2.847, 0.0, 13.143], [-2.847, 3.945, 13.143], [-5.695, 0.0, 13.143], [-5.695, 3.945, 13.143], [-7.118, -1.973, 11.616], [-7.118, 1.973, 11.616], [-9.966, -1.973, 11.616], [-9.966, 1.973, 11.616], [-1.424, 1.973, 11.616], [-1.424, 5.918, 11.616], [-4.271, 1.973, 11.616], [-4.271, 5.918, 11.616], [-5.695, 0.0, 10.107], [-5.695, 3.945, 10.107], [-8.542, 0.0, 10.107], [-8.542, 3.945, 10.107], [0.0, 3.945, 10.107], [0.0, 0.0, 10.107], [-2.847, 3.945, 10.107], [-2.847, 0.0, 10.107], [-4.271, 1.973, 8.529], [-4.271, 5.918, 8.529], [-7.118, 1.973, 8.529], [-7.118, -1.973, 8.529], [-9.966, 1.973, 8.529], [-9.966, -1.973, 8.529], [-1.424, 5.918, 8.529], [-1.424, 1.973, 8.529], [-2.847, 3.945, 7.128], [-2.847, 0.0, 7.128], [-5.695, 3.945, 7.128], [-5.695, 0.0, 7.128], [-8.542, 3.945, 7.128], [-8.542, 0.0, 7.128], [-11.389, -3.945, 7.128], [-11.389, 0.0, 7.128]]}}], "run_times": ["starting structure from the learned potential PET-MAD, 2 runs (63 to 71 atoms): 31 to 42 s each on 16 vCPUs (AMD EPYC).", "r²SCAN+rVV10 relaxation in our DFT code, 2 runs (63 to 71 atoms): 801 to 957 s each on 16 vCPUs (AMD EPYC).", "r²SCAN+rVV10 single point in our DFT code (63 atoms): 289 s on 16 vCPUs (AMD EPYC).", "r²SCAN+rVV10 single points on the whole and its two parts in our DFT code, 2 runs (63 to 71 atoms): 210 to 574 s each on 16 vCPUs (AMD EPYC, Intel Xeon).", "r²SCAN+rVV10 single point in our DFT code (71 atoms): 139 s on 60 vCPUs (AMD EPYC).", "HSE06 run on the free sheet of PbI₂ for its spin–orbit shifts, without the coupling, started from r²SCAN, in our DFT code (3 atoms): 760 s on 16 vCPUs (Intel Xeon).", "HSE06 run on the free sheet of PbI₂ for its spin–orbit shifts, with the coupling, started from r²SCAN, in our DFT code (3 atoms): 3,174 s on 16 vCPUs (Intel Xeon)."]}